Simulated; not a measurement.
{"formula": "CrSbS", "space_group": "P2_13", "property": "electric field gradients and quadrupole couplings", "method": {"name": "r²SCAN", "program": "dft", "known_error": "In our tests on 74 crystals, none a known magnet or with a U, 83 quadrupole couplings lay typically 10% from the measured ones, but small ones can be far off, and in four salts with nearly degenerate d orbitals Fe's Mössbauer splittings were mostly 1.6 to 3 times too large."}, "notes": ["The gradients are for atoms at rest. Vzz is the tensor's principal value of largest size. A coupling is the size of eQVzz/h, for the isotope's tabulated quadrupole moment Q (Stone, IAEA, INDC(NDS)-0833, 2021).", "Spin–orbit coupling is left out, which can move the gradients at and beside Sb. In our tests it moved some heavy elements' by next to nothing, and Bi's in Bi₂Se₃ by over half.", "The gradients are those of the magnetic state, whose order, uneven filling of the orbitals or slight distortion can give a site a gradient or an asymmetry that the structure's symmetry forbids. Where it makes a site's atoms differ, the largest is given. An NQR line leaves out the hyperfine field of that order, which would split it.", "The remaining notes are on the crystal's structure and ground state.", "r²SCAN can choose the wrong magnetic order, or give one to a crystal that really has none."], "caution": "The crystal's structure or ground state is in some doubt; see the notes after the results.", "values": {"sites": {"Cr": {"Vzz_1e21_V_per_m2": 0.128, "asymmetry": 0.0, "isotope": "53Cr", "quadrupole_coupling_size_MHz": 0.464, "highest_NQR_line_MHz": 0.232}, "Sb": {"Vzz_1e21_V_per_m2": 57.6, "asymmetry": 0.0, "Vzz_axis": "along ⟨111⟩ (towards a neighbouring S)", "isotope": "121Sb", "quadrupole_coupling_size_MHz": 757, "highest_NQR_line_MHz": 227}, "S": {"Vzz_1e21_V_per_m2": 7.3, "asymmetry": 0.0, "isotope": "33S", "quadrupole_coupling_size_MHz": 12.3, "highest_NQR_line_MHz": 6.13}}}, "structure": {"cell": {"a": 6.223}, "sites": [["Cr", "4a", 0.0225, 0.0225, 0.0225], ["Sb", "4a", 0.3796, 0.3796, 0.3796], ["S", "4a", 0.6128, 0.6128, 0.6128]], "relaxed_in": "r²SCAN", "starting_structure": "a calculated one from the Alexandria database"}, "ground_state": {"method": "r²SCAN", "program": "dft", "energy_above_hull_meV_per_atom": 143, "magnetic_order": "ferromagnetic"}, "notes_on_the_results": {"notes": ["Among the atoms of Sb, Vzz lies along 4 different directions.", "By Löwdin's projections, Sb's p orbital along the axis of Vzz holds 0.72 electrons, and the two across it 1.30 each on average. These counts move charge from anions to cations, so they compare only between sites with like neighbours, and to about 0.03 electron. In our tests such counts followed large changes of a gradient, but not always those of about 10%.", "The remaining notes are on the crystal's structure and ground state.", "Without a U, the gap in r²SCAN of a compound with moments on an open d shell can be several times too narrow."]}, "run_times": {"this_property": ["r²SCAN single point with electric field gradients (12 atoms, 256 k-points, spin-polarised): 27 s on 4 vCPUs (AMD EPYC).", "r²SCAN single point (12 atoms, 256 k-points, spin-polarised): 32 s on 4 vCPUs (AMD EPYC).", "Together these used 3.9 vCPU-minutes."]}}